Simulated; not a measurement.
{"formula": "Cs2RhU3O12", "space_group": "R-3m", "property": "electric field gradients and quadrupole couplings", "method": {"name": "r²SCAN", "program": "dft", "known_error": "In our tests on 74 crystals, none a known magnet or with a U, 83 quadrupole couplings lay typically 10% from the measured ones, but small ones can be far off, and in four salts with nearly degenerate d orbitals Fe's Mössbauer splittings were mostly 1.6 to 3 times too large."}, "notes": ["The gradients are for atoms at rest. Vzz is the tensor's principal value of largest size. A coupling is the size of eQVzz/h, for the isotope's tabulated quadrupole moment Q (Stone, IAEA, INDC(NDS)-0833, 2021). A site's number counts its element's sites in the structure's order.", "Spin–orbit coupling is left out, which can move the gradients at and beside U. In our tests it moved some heavy elements' by next to nothing, and Bi's in Bi₂Se₃ by over half.", "The remaining notes are on the crystal's structure and ground state.", "The magnetic orders were compared without spin–orbit coupling, which is strong on Rh, and can change which is lowest.", "r²SCAN can choose the wrong magnetic order, or give one to a crystal that really has none."], "caution": "Some of these results are doubtful; see the notes after them.", "structure": {"cell": {"a": 7.881, "c": 17.955}, "sites": [["Cs", "6c", 0, 0, 0.3717], ["Rh", "3a", 0, 0, 0], ["U", "9d", 0.5, 0, 0.5], ["O", "18h", 0.1192, 0.8808, 0.9386], ["O", "18h", 0.127, 0.873, 0.1949]], "relaxed_in": "r²SCAN", "starting_structure": "a calculated one from the Alexandria database"}, "values": {"sites": {"Cs": {"Vzz_1e21_V_per_m2": 1.03, "asymmetry": 0.08, "isotope": "133Cs", "quadrupole_coupling_size_MHz": 0.085, "highest_NQR_line_MHz": 0.018}, "Rh": {"Vzz_1e21_V_per_m2": -16.0, "asymmetry": 0.03}, "U": {"Vzz_1e21_V_per_m2": null}, "O1": {"Vzz_1e21_V_per_m2": 7.79, "asymmetry": 0.18, "Vzz_axis": "towards a neighbouring Rh", "isotope": "17O", "quadrupole_coupling_size_MHz": 4.82, "highest_NQR_line_MHz": 1.44}, "O2": {"Vzz_1e21_V_per_m2": 2.17, "asymmetry": 0.84, "Vzz_axis": "at right angles to c", "isotope": "17O", "quadrupole_coupling_size_MHz": 1.34, "highest_NQR_line_MHz": 0.364}}}, "ground_state": {"method": "r²SCAN", "program": "dft", "energy_above_hull_meV_per_atom": 34, "magnetic_order": "antiferromagnetic"}, "notes_on_the_results": {"notes": ["In 10²¹ V/m², Vzz comes out as +18.7 (asymmetry 0.49) at U. That isn't given as a value, since the f shell may be partly filled, and this calculation can't be relied on for which of its orbitals are filled.", "By Löwdin's projections, O1's p orbital along the axis of Vzz holds 1.44 electrons, and the two across it 1.63 each on average; O2's p orbital along the axis of Vzz holds 1.50 electrons, and the two across it 1.61 each on average. These counts move charge from anions to cations, so they compare only between sites with like neighbours, and to about 0.03 electron. In our tests an imbalance of under 0.2 electron followed the gradient poorly.", "The gradients are those of the magnetic state, whose order, uneven filling of the orbitals or slight distortion can give a site a gradient or an asymmetry that the structure's symmetry forbids. Where it makes a site's atoms differ, the largest is given. Vzz runs from +7.36 to +7.79 at O1, from +1.84 to +2.17 at O2 and from −13.0 to +18.7 at U. An NQR line leaves out the hyperfine field of that order, which would split it.", "Where the asymmetry is near 1, Vzz's sign and axis say little.", "The remaining notes are on the crystal's structure and ground state.", "A distortion to a lower symmetry shifts atoms by up to 0.04 Å, which is averaged out in the structure that is given.", "The ground state's band edges weren't searched for again with spin–orbit coupling, so its gap with that may be too wide.", "Without a U, the gap in r²SCAN of a compound with moments on an open d shell can be several times too narrow."]}, "run_times": {"this_property": ["r²SCAN single point with electric field gradients (36 atoms, 75 k-points, spin-polarised): 3.4 min on 16 vCPUs (Intel Xeon).", "r²SCAN single point (36 atoms, 75 k-points, spin-polarised): 5.5 min on 16 vCPUs (Intel Xeon).", "Together these used 2.4 vCPU-hours."]}}